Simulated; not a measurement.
{"formula": "RbZn2SbH2", "space_group": "Cmcm", "property": "effective masses", "method": {"name": "r²SCAN without spin–orbit coupling or phonons, as the bare bands' conductivity masses, averaged over each edge's carriers at 300 K", "program": "The DFT code and BoltzTraP2 26.3.1", "known_error": "In our tests against HSE06 with spin–orbit coupling, r²SCAN's mean masses were 8% off for the electrons of 12 semiconductors and 13% off for the holes of nine, which were mostly too light."}, "notes": ["A carrier's mass is the harmonic mean over directions.", "The distance to the next band is the least at one k-point, among the states within 0.1 eV of the edge.", "Spin–orbit coupling on its heavy atoms can change the masses markedly.", "Values are capped at 50 mₑ. A heavier mass is only rough, and the interpolation's noise can make it far too light.", "Coordinates of k are in the reciprocal axes of the conventional cell.", "The remaining notes are on the crystal's structure and ground state.", "The gap in r²SCAN is typically 20 to 30% too narrow, by our tests."], "values": {"electron_mass_mₑ": 0.49, "electron_masses_by_direction_mₑ": {"along c": 0.19, "along a": 1.4, "along b": "over 50"}, "electron_density_of_states_mass_mₑ": 2.0, "effective_density_of_conduction_states_at_300_K_per_cm3": 7e+19, "conduction_bottom_at": "near k = (0.51, 0, 0)", "distance_to_the_next_conduction_band_eV": 0.52, "hole_mass_mₑ": 0.86, "hole_masses_by_direction_mₑ": {"along a": 0.44, "along b": 1.5, "along c": 1.7}, "hole_density_of_states_mass_mₑ": 1.0, "effective_density_of_valence_states_at_300_K_per_cm3": 2.5e+19, "valence_top_at": "Γ", "distance_to_the_next_valence_band_eV": 0.11}, "structure": {"cell": {"a": 7.865, "b": 13.869, "c": 5.07}, "sites": [["Rb", "4c", 0, 0.166, 0.25], ["Zn", "8e", 0.3265, 0, 0], ["Sb", "4c", 0, 0.6416, 0.25], ["H", "8g", 0.1943, 0.9557, 0.25]], "relaxed_in": "r²SCAN", "starting_structure": "a calculated one from the Alexandria database"}, "ground_state": {"method": "r²SCAN", "program": "dft", "energy_above_hull_meV_per_atom": 34, "magnetic_order": "none"}, "notes_on_the_results": {"notes": ["Electrons, whose edge lies at a point near k = (0.51, 0, 0): 0.19 mₑ along c, 1.40 along a and 210 along b, with a harmonic mean of 0.49. Their density-of-states mass, with all bands and valleys, is 1.99 mₑ. At the edge's own wavevector, the next band lies 0.63 eV higher. Among the states within 0.1 eV of the edge, that vertical distance falls to about 0.52 eV."]}, "run_times": {"this_property": ["r²SCAN single point with band energies (12 atoms, 45 k-points, bands at 44 k-points): 16 s on 4 vCPUs (Intel Xeon).", "r²SCAN single point with band energies, 5 runs (12 atoms, 45 k-points): from 6 s (bands at 248 k-points) to 15 s (bands at 155 k-points) on 16 vCPUs, summing to 44 s.", "BoltzTraP2, band interpolation and Boltzmann transport (12 atoms, 3 bands, 660 irreducible k-points): 22 s on 4 vCPUs (Intel Xeon).", "Together these used 14 vCPU-minutes."]}}